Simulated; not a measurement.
{"formula": "Ti2Co2Ni2GaAl", "space_group": "P-4m2", "property": "magnetic moments under pressure", "method": {"name": "r²SCAN, from cells of slightly less and more volume with the shape and atoms relaxed, at 0 K", "program": "dft", "known_error": "In our tests of r²SCAN on three strongly magnetic metals, the net moment's fall with pressure was within 12% of the measured one in two of them, but three times too small in YFe₂, and in 29 crystals whose d ln m/d ln V was 1 or more, another meta-GGA found no magnetic order in half, and typically differed by a factor of two in the rest."}, "notes": ["The remaining notes are on the crystal's structure and ground state.", "r²SCAN can give a metal moments that are too large, or that the real one lacks, and can choose the wrong order."], "structure": {"cell": {"a": 4.137, "c": 5.851}, "sites": [["Ti", "1a", 0, 0, 0], ["Ti", "1c", 0.5, 0.5, 0.5], ["Co", "2g", 0, 0.5, 0.2513], ["Ni", "2g", 0, 0.5, 0.7478], ["Ga", "1b", 0.5, 0.5, 0], ["Al", "1d", 0, 0, 0.5]], "relaxed_in": "r²SCAN", "starting_structure": "a calculated one from the Open Quantum Materials Database"}, "values": {"log_moment_slope_with_log_volume": 0.42, "hydrostatic_bulk_modulus_GPa": 176}, "ground_state": {"method": "r²SCAN", "program": "dft", "energy_above_hull_meV_per_atom": 0, "magnetic_order": "ferromagnetic"}, "notes_on_the_results": {"notes": ["With 2% less and more volume (steps of 0.02 in ln V), and the shape and atoms relaxed, in the same magnetic order, the pressure changes by +3.68 and −3.37 GPa, which is a bulk modulus of 176 GPa. Each 1% of volume changes a by 0.33% and c by 0.34%.", "The integral of the spin density's size, which is 0.57 μB per atom, changes by −0.81% when squeezed and by +0.87% when stretched, so d ln m/d ln V is 0.42. The net moment doesn't change."]}, "run_times": {"this_property": ["r²SCAN relaxation in a fixed cell, 5 runs (8 atoms, 864 k-points, spin-polarised): from 13 s (3 steps) to 17 s (1 step) on 16 vCPUs (AMD EPYC), summing to 75 s."]}}